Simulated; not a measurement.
{"formula": "K2Be3SiAs4", "space_group": "C222", "property": "Bader charges", "method": {"name": "r²SCAN, with Bader's analysis of the density", "program": "our DFT code", "known_error": "In our tests on over 100 crystals, our DFT code's and VASP's mean charges of an element differed by 0.01 e in the median, and by about 0.3 e at most, in perchlorates, where our DFT code's match a calculation with all the electrons."}, "notes": ["A Bader charge is not an oxidation state: in a salt it's usually smaller, and in an alloy it also counts how the atoms share the space.", "Our own script averages the atoms' charges, and gives any maximum of the density on a bond between two like atoms of a non-metal or metalloid to those atoms.", "The remaining notes are on the crystal's structure and ground state.", "The gap in r²SCAN is typically 20 to 30% too narrow, by our tests."], "structure": {"cell": {"a": 5.342, "b": 14.302, "c": 5.344}, "sites": [["K", "4k", 0.25, 0.25, 0.2538], ["Be", "2a", 0, 0, 0], ["Be", "2b", 0, 0.5, 0], ["Be", "2c", 0.5, 0, 0.5], ["Si", "2d", 0, 0, 0.5], ["As", "8l", 0.2484, 0.4027, 0.752]], "relaxed_in": "r²SCAN", "starting_structure": "a calculated one, made by putting other elements into a structure from the Materials Project or the Crystallography Open Database and relaxing it with the learned potential PET-OMat"}, "values": {"mean_charges_e": {"K": 0.8, "Be": 1.58, "Si": 1.23, "As": -1.89}, "mean_basin_volumes_Å3": {"K": 21.0, "Be": 2.7, "Si": 12.1, "As": 35.5}}, "ground_state": {"method": "r²SCAN", "program": "our DFT code", "energy_above_hull_meV_per_atom": 2, "magnetic_order": "none"}, "run_times": {"this_property": ["Our DFT code, r²SCAN single point with Bader charges (10 atoms, 200 k-points): 28 s on 4 vCPUs (Intel Xeon)."]}}